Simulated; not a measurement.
{"formula": "AgSbF6", "space_group": "P-31c", "property": "Mössbauer parameters", "of": {"nucleus": "121Sb"}, "method": {"name": "r²SCAN", "program": "dft", "known_error": "In our tests its isomer shifts missed 16 measured ones by 0.5 mm/s on average, and its quadrupole couplings missed 83 measured ones of various elements, three of them Sb's, by 10% in the median."}, "notes": ["The parameters are for atoms at rest. Velocities are for the γ ray of 37.13 keV. The coupling is eQVzz, for the ground level's tabulated quadrupole moment Q of −543 mb (Stone, IAEA, INDC(NDS)-0833, 2021).", "The isomer shift is against InSb, from the density at the nucleus by a straight line that is fitted to the measured shifts of 16 sites. In our tests that line put InSb itself at +0.47 mm/s, and not at zero. How well it ranks similar crystals hasn't been tested.", "Spin–orbit coupling is left out, which can move the gradients at and beside Sb. In our tests it moved some heavy elements' by next to nothing, and Bi's in Bi₂Se₃ by over half.", "The remaining notes are on the crystal's structure and ground state.", "r²SCAN puts Cu's and Ag's filled d levels too high, so such a compound's gap is typically 1 to 2 eV too narrow, and can close."], "structure": {"cell": {"a": 5.267, "c": 10.605}, "sites": [["Ag", "2c", "1/3", "2/3", 0.25], ["Sb", "2b", 0, 0, 0], ["F", "12i", -0.0073, 0.2892, 0.1044]], "relaxed_in": "r²SCAN", "starting_structure": "a calculated one from the Alexandria database"}, "values": {"sites": {"Sb": {"isomer_shift_mm_per_s": 9.68, "quadrupole_coupling_mm_per_s": 0.44, "Vzz_1e21_V_per_m2": -1.01, "asymmetry": 0, "Vzz_axis": "along c"}}}, "ground_state": {"method": "r²SCAN", "program": "dft", "energy_above_hull_meV_per_atom": 0, "magnetic_order": "none"}, "notes_on_the_results": {"notes": ["By Löwdin's projections, Sb's valence shell holds 0.89 s and 1.45 p electrons, of which the p orbital along the axis of Vzz holds 0.49 electrons, and the two across it 0.48 each on average. These counts move charge from anions to cations, so they compare only between sites with like neighbours, and to about 0.03 electron. In our tests an imbalance of under 0.2 electron followed the gradient poorly. In a few test crystals an s electron was worth about −19 mm/s of shift, and a p electron +1."]}, "run_times": {"this_property": ["r²SCAN single point with electric field gradients (16 atoms, 196 k-points): 27 s on 4 vCPUs (Intel Xeon).", "r²SCAN single point (16 atoms, 196 k-points): 37 s on 4 vCPUs (Intel Xeon).", "Together these used 4.3 vCPU-minutes."]}}